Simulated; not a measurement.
{"formula": "K2PmHoTe4", "space_group": "P2/m", "property": "orbital make-up of the electronic states", "method": {"name": "r²SCAN+rVV10, with Löwdin's projections of the states", "program": "our DFT code", "known_error": "In our tests on 61 crystals, our DFT code and VASP agreed within 0.05 eV on a centre and 1 point on a share nine times in ten, but another choice of orbitals often changes a share by 10 to 60% of itself, and typically moves a centre by 0.1 eV, or by 0.3 for an early metal's d and 0.7 for a metal's p."}, "notes": ["Our DFT code projects the states on free atoms' orbitals, made orthogonal by Löwdin's method, and our own script averages over energy, so counts and shares are approximate.", "A shell's centre is the mean energy of the middle 80% of its filled states, over all its element's atoms, and its marks are the means around their 10% and 90% points. Its count includes its share of the bonds, so a formally empty shell has one too.", "Energies are from the valence-band top, and states are counted down to −17 eV. A shell may have gaps between its marks, so its centre is a mean and needn't be a level. Weight in a distant band can pull a mark far out, and the centre too.", "The shares of the highest filled and the lowest empty state are means over any states that are degenerate with them. Those within 0.3 eV can differ, since a flatter band nearby can outweigh that state.", "The rest of the states lies in shells that aren't named, such as most elements' outer s, or in no orbital, as between the atoms. Most metals' empty p shells aren't projected on, so their neighbours' counts and shares take in part of that weight.", "The d shells of Pm and Ho are wide enough to take in part of the neighbours' states, so their weight in the filled states can be too high.", "These states are calculated without spin–orbit coupling, which would split Te 5p.", "The remaining notes are on the crystal's structure and ground state.", "Pm and Ho are calculated as trivalent, with their 4f electrons held in the core, so those moments and levels are left out. Their PAW files are pslibrary's, regenerated with an added f projector that was set by agreement with VASP.", "The gap in r²SCAN+rVV10 is typically 20 to 30% too narrow, by our tests.", "With spin–orbit coupling a gap in r²SCAN+rVV10 is usually too narrow, so it needn't be nearer the real one than the gap without.", "The ground state's values with spin–orbit coupling are our DFT code's without it, plus the changes that VASP finds in r²SCAN, since our DFT code can't add it with our PAW files that hold 4f electrons in the core."], "caution": "The crystal's structure or ground state is in some doubt; see the notes after the results.", "values": {"filled_shells": {"K 3p": {"electrons_per_atom": 6.0, "centre_eV": -13.76, "lower_mark_eV": -13.9, "upper_mark_eV": -13.7}, "Pm 5d": {"electrons_per_atom": 1.9, "centre_eV": null, "lower_mark_eV": null, "upper_mark_eV": -1.2}, "Ho 5d": {"electrons_per_atom": 1.8, "centre_eV": null, "lower_mark_eV": null, "upper_mark_eV": -1.2}, "Te 5s": {"electrons_per_atom": 1.7, "centre_eV": -10.11, "lower_mark_eV": -10.4, "upper_mark_eV": -9.8}, "Te 5p": {"electrons_per_atom": 4.8, "centre_eV": -1.68, "lower_mark_eV": -2.8, "upper_mark_eV": -0.7}}, "shares_within_0.3_eV_of_the_valence_band_top_percent": {"Te 5p": 95, "Pm 5d": 2, "Ho 5d": 2, "the rest": 2}, "shares_within_0.3_eV_of_the_conduction_band_bottom_percent": {"Pm 5d": 47, "Ho 5d": 32, "Te 5p": 8, "the rest": 13}, "shares_of_the_highest_filled_state_percent": {"Te 5p": 99, "the rest": 1}, "shares_of_the_lowest_empty_state_percent": {"Pm 5d": 42, "Ho 5d": 38, "Te 5p": 6, "the rest": 13}}, "structure": {"cell": {"a": 7.789, "b": 4.494, "c": 8.511, "beta": 107.75}, "sites": [["K", "1a", 0, 0, 0], ["K", "1e", 0.5, 0.5, 0], ["Pm", "1f", 0, 0.5, 0.5], ["Ho", "1g", 0.5, 0, 0.5], ["Te", "2m", 0.2449, 0, 0.7153], ["Te", "2n", 0.269, 0.5, 0.2881]], "relaxed_in": "r²SCAN+rVV10", "starting_structure": "a calculated one from the Alexandria database"}, "ground_state": {"method": "r²SCAN+rVV10", "program": "our DFT code", "energy_above_hull_meV_per_atom": 3, "magnetic_order_without_4f_moments": "none"}, "notes_on_the_results": {"notes": ["Part of Pm 5d lies far down, among the s bands, which pull its lower mark down to −8.2 eV, and can pull its centre too, which comes out at −2.36 eV, so neither is given as a value.", "Part of Ho 5d lies far down, among the s bands, which pull its lower mark down to −8.8 eV, and can pull its centre too, which comes out at −2.46 eV, so neither is given as a value.", "The highest energy at which K 3p holds most of the states is −13.62 eV, and the next band begins 2.80 eV above that.", "The remaining notes are on the crystal's structure and ground state.", "The ground state's band edges weren't searched for again with spin–orbit coupling, so its gap with that may be too wide."]}, "run_times": {"this_property": ["Our DFT code, r²SCAN+rVV10 single point with density of states (8 atoms, 72 k-points, 728-point k-mesh for the density of states): 35 s on 16 vCPUs (Intel Xeon)."]}}